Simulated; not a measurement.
{"formula": "Li2NpTe3", "space_group": "C2/m", "property": "refractive index and optical absorption", "method": {"name": "r²SCAN+rVV10 by independent particles, moved to HSE06's gap, without excitons, local fields, phonons or spin–orbit coupling", "program": "dft", "known_error": "We have no test on magnets, and in our tests on 54 other crystals with direct gaps over 1.2 eV, it missed the refractive index measured below the gap by 3% on average."}, "notes": ["In a magnet one shift for all transitions is crude, and those within an ion's own shell, which colour many such crystals, are missing. With Np, spin–orbit coupling could lower the edge by anything from almost nothing to about 1.2 eV, and no value from this spectrum is corrected for that. If p, d or f levels of Np and Te form a band edge, spin–orbit coupling mixes them, which can brighten a weak or forbidden transition, though not one that parity forbids. r²SCAN+rVV10 misplaces the f levels of Np, so the transitions from or to them are unreliable.", "Spin–orbit coupling, which is left out, splits a partly filled f shell, and may change the gap and this spectrum markedly.", "The onsets share the error of HSE06's gap. We have no test on such magnets, and in our tests on four magnetic dioxides of actinides HSE06 missed the measured gap by 0.3 eV on average.", "Coordinates of k are in the reciprocal axes of the conventional cell.", "The remaining notes are on the crystal's structure and ground state.", "A partly filled 5f shell has several states in r²SCAN, and a calculation can end in one that is up to 0.1 eV per atom above the lowest, with another gap and another ranking of the magnetic orders.", "The ground state's moments on neptunium are the spins alone, without the orbital moments that spin–orbit coupling brings. The real moments on neptunium, and their order, may be quite different, or they may vanish.", "With moments on an open 5f shell, the gap in r²SCAN+rVV10 was typically one to two thirds of HSE06's in our tests, both without spin–orbit coupling, which may narrow them.", "With spin–orbit coupling a gap in r²SCAN+rVV10 is usually too narrow, so it needn't be nearer the real one than the gap without.", "r²SCAN+rVV10 can choose the wrong magnetic order, or give one to a crystal that really has none."], "values": {"refractive_index_at_long_wavelengths": 2.98, "electronic_permittivity": 8.9, "refractive_index_at_589_nm": 2.95, "refractive_index_at_589_nm_by_polarisation": {"at 16° from c": 2.73, "at 36° from a": 3.0, "along b": 3.1}, "birefringence_at_long_wavelengths": 0.132, "birefringence_at_589_nm": 0.366, "abbe_number": null, "onset_of_direct_absorption_at_1_per_μm_eV": 1.54, "onset_above_band_gap_eV": 0.12, "onset_of_direct_absorption_at_10_per_μm_eV": 1.69, "direct_absorption_at_589_nm_per_μm": 27, "efficiency_of_an_ideal_solar_cell_0.5_μm_thick_by_direct_absorption_percent": 28.8}, "structure": {"cell": {"a": 7.488, "b": 12.97, "c": 7.365, "beta": 109.79}, "sites": [["Li", "2a", 0, 0, 0], ["Li", "2d", 0, 0.5, 0.5], ["Li", "4g", 0, 0.3284, 0], ["Np", "4h", 0, 0.1661, 0.5], ["Te", "4i", 0.2483, 0, 0.7564], ["Te", "8j", 0.2488, 0.1678, 0.2483]], "relaxed_in": "r²SCAN+rVV10", "starting_structure": "a calculated one from the Alexandria database"}, "ground_state": {"method": "r²SCAN+rVV10", "program": "dft", "energy_above_hull_meV_per_atom": 76, "magnetic_order": "antiferromagnetic"}, "notes_on_the_results": {"notes": ["Every transition is moved up by 0.57 eV, which makes the least direct gap 1.49 eV, as in HSE06. The band gap in HSE06 is 1.42 eV, and without phonons nothing is absorbed between the two.", "The transition across r²SCAN+rVV10's least direct gap, at a point near k = (0.2, 1, 0.24), is weak: its Kane energy 2|p|²/m is 0.02 eV, as a mean over polarisations. The first transition at that point whose mean Kane energy is 1 eV or more lies 2.21 eV higher.", "The polarisations' onsets lie close together: their spread, from where one reaches 1 per μm to where all do, is 0.04 eV.", "Up to 8 eV, the mean ε₂, smoothed by 0.1 eV, has peaks of 7.6 at 2.0 eV, 9.1 at 3.6 eV and 12 at 6.5 eV.", "Light of 589 nm lies above the direct gap, so the index there is the real part of a complex one, which we haven't tested and which can change fast with the wavelength. The mean index doesn't rise from 656 nm to 486, where it is 3.53 and 2.91, so it has no Abbe number.", "Sunlight (AM1.5G) offers 31.9 mA/cm² above the band gap of 1.42 eV, of which a film 500 nm thick on a mirror, with no reflection at its front, absorbs 27.9 by direct transitions. With only the radiative loss of a perfect absorber with that gap, a film's efficiency would be 28.8%."]}, "run_times": {"this_property": ["HSE06 single point with band energies, 2 runs (12 atoms, 3×3×3 k-mesh, bands at 10 k-points, spin-polarised): 17 to 22 min each on 16 vCPUs (Intel Xeon).", "PBEsol+U single point, 2 runs (12 atoms, 8 k-points, spin-polarised): 50 s to 5.8 min each on 4 vCPUs (Intel Xeon).", "PBEsol+U search for the lowest filling of the orbitals (12 atoms, 8 k-points, spin-polarised, light settings): 7.5 min on 4 vCPUs (Intel Xeon).", "r²SCAN+rVV10 single point with independent-particle optics, 2 runs (12 atoms, 5×5×5 k-mesh, spin-polarised): 2.9 min (1 k-point for the optics, 43 empty bands) and 19 min (84 empty bands, k·p interpolation between the k-points) on 16 vCPUs (Intel Xeon).", "Together these used 17 vCPU-hours."]}}